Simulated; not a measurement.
{"formula": "Pd3AuZn4", "space_group": "P4/mmm", "property": "Bader charges", "method": {"name": "r²SCAN, with Bader's analysis of the density", "program": "our DFT code", "known_error": "In our tests on over 100 crystals, our DFT code's and VASP's mean charges of an element differed by 0.01 e in the median, and by about 0.3 e at most, in perchlorates, where our DFT code's match a calculation with all the electrons."}, "notes": ["Sites are numbered by element in the order of the structure's list, and are given only where an element's atoms differ by 0.05 e or more.", "A Bader charge is not an oxidation state: in a salt it's usually smaller, and in an alloy it also counts how the atoms share the space.", "Our own script averages the atoms' charges, and gives any maximum of the density on a bond between two like atoms of a non-metal or metalloid to those atoms.", "Electrons between the atoms, as in an electride, count as an atom's unless the density has a maximum there.", "The values leave out spin–orbit coupling."], "values": {"mean_charges_e": {"Pd": -0.48, "Au": -0.57, "Zn": 0.5}, "charges_of_unlike_sites_e": {"Zn1": 0.47, "Zn2": 0.53}, "mean_basin_volumes_Å3": {"Pd": 16.8, "Au": 19.5, "Zn": 11.3}}, "structure": {"cell": {"a": 2.92, "c": 13.477}, "sites": [["Pd", "1a", 0, 0, 0], ["Pd", "2g", 0, 0, 0.2428], ["Au", "1b", 0, 0, 0.5], ["Zn", "2h", 0.5, 0.5, 0.1216], ["Zn", "2h", 0.5, 0.5, 0.3642]], "relaxed_in": "r²SCAN", "starting_structure": "a calculated one from the Alexandria database"}, "ground_state": {"method": "r²SCAN", "program": "our DFT code", "energy_above_hull_meV_per_atom": 8, "magnetic_order": "none"}, "run_times": {"this_property": ["Our DFT code, r²SCAN single point with Bader charges (8 atoms, 864 k-points): 26 s on 4 vCPUs (AMD EPYC)."]}}